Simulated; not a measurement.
{"formula": "Th3As4", "space_group": "I-43d", "property": "orbital make-up of the electronic states", "method": {"name": "r²SCAN+rVV10, with Löwdin's projections of the states", "program": "our DFT code", "known_error": "In our tests on 61 crystals, our DFT code and VASP agreed within 0.05 eV on a centre and 1 point on a share nine times in ten, but another choice of orbitals often changes a share by 10 to 60% of itself, and typically moves a centre by 0.1 eV, or by 0.3 for an early metal's d and 0.7 for a metal's p."}, "notes": ["Our DFT code projects the states on free atoms' orbitals, made orthogonal by Löwdin's method, and our own script averages over energy, so counts and shares are approximate.", "A shell's centre is the mean energy of the middle 80% of its filled states, over all its element's atoms, and its marks are the means around their 10% and 90% points. Its count includes its share of the bonds, so a formally empty shell has one too.", "Energies are from the valence-band top, and states are counted down to −12 eV, or −17 for Th 6d, As 4s and As 4p. A shell may have gaps between its marks, so its centre is a mean and needn't be a level. Weight in a distant band can pull a mark far out, and the centre too.", "The shares of the highest filled and the lowest empty state are means over any states that are degenerate with them. Those within 0.3 eV can differ, since a flatter band nearby can outweigh that state.", "In reality the 5f states of Th are much changed by spin–orbit coupling and by correlation, which are left out, so their figures are only a rough guide.", "The rest of the states lies in shells that aren't named, such as most elements' outer s, or in no orbital, as between the atoms. Most metals' empty p shells aren't projected on, so their neighbours' counts and shares take in part of that weight.", "The d shell of Th is wide enough to take in part of the neighbours' states, so its weight in the filled states can be too high.", "The f shell of Th is empty in the free atom, so its count is mixed in from other states, and its weight in the filled states depends much on the projection.", "r²SCAN puts the empty f levels of Th too low, so their share of the lowest empty states can be too high.", "These states are calculated without spin–orbit coupling, which would split Th 5f and Th 6d.", "The remaining notes are on the crystal's structure and ground state.", "With spin–orbit coupling a gap in r²SCAN+rVV10 is usually too narrow, so it needn't be nearer the real one than the gap without."], "caution": "The crystal's structure or ground state is in some doubt; see the notes after the results.", "structure": {"cell": {"a": 8.872}, "sites": [["Th", "12a", 0.375, 0, 0.25], ["As", "16c", 0.0782, 0.0782, 0.0782]], "relaxed_in": "r²SCAN+rVV10", "starting_structure": "a calculated one from the Materials Project"}, "values": {"filled_shells": {"Th 6d": {"electrons_per_atom": 2.5, "centre_eV": null, "lower_mark_eV": null, "upper_mark_eV": -0.8}, "Th 5f": {"electrons_per_atom": 0.6, "centre_eV": -1.42, "lower_mark_eV": -5.0, "upper_mark_eV": -0.2}, "As 4s": {"electrons_per_atom": 1.5, "centre_eV": -10.07, "lower_mark_eV": -10.8, "upper_mark_eV": -8.4}, "As 4p": {"electrons_per_atom": 3.6, "centre_eV": -2.17, "lower_mark_eV": -3.9, "upper_mark_eV": -0.6}}, "shares_within_0.3_eV_of_the_valence_band_top_percent": {"As 4p": 60, "Th 5f": 21, "Th 6d": 15, "the rest": 3}, "shares_within_0.3_eV_of_the_conduction_band_bottom_percent": {"Th 6d": 65, "Th 5f": 23, "As 4p": 7, "the rest": 4}, "shares_of_the_highest_filled_state_percent": {"As 4p": 62, "Th 5f": 25, "Th 6d": 10, "the rest": 3}, "shares_of_the_lowest_empty_state_percent": {"Th 6d": 73, "Th 5f": 18, "As 4p": 4, "the rest": 4}}, "ground_state": {"method": "r²SCAN+rVV10", "program": "our DFT code", "energy_above_hull_meV_per_atom": 0, "magnetic_order": "none"}, "notes_on_the_results": {"notes": ["Part of Th 6d lies far down, among the s bands, which pull its lower mark down to −9.4 eV, and can pull its centre too, which comes out at −2.98 eV, so neither is given as a value.", "The remaining notes are on the crystal's structure and ground state.", "At its size, the gap in r²SCAN+rVV10 is typically 20 to 40% too narrow, by our tests, and can be under half the real one."]}, "run_times": {"this_property": ["Our DFT code, r²SCAN+rVV10 single point with density of states (14 atoms, 5×5×5 k-mesh, 9×9×9 k-mesh for the density of states): 25 s on 16 vCPUs (AMD EPYC)."]}}